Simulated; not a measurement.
{"series": "Permittivity and gap: a (hkl) superlattice of rutile TiO₂ and ZrO₂, with 1 and 3 planes of cations in turn, stress-free", "what_changes": "the layers' plane", "about": "These values are gathered from the members' own records, and the series may have further members that aren't given here. A pair of members is compared in the methods that have both. The methods disagree on it if two put it in opposite orders, each by more than any stated margin, and it's otherwise too close to tell if one is within that margin. Signs are counted likewise. A percentage is null where the mean size is within the margin. Agreement between methods doesn't show that they're right.", "quantities": [{"quantity": "1000 over the static permittivity normal to the layers", "methods_and_checks": ["DFT in VASP at 0 K, in small ordered cells, from structures that the learned potential PET-MAD proposed. Each functional has its own relaxations. A ferroelectric cell's permittivity is that of one frozen domain. So a dopant or strain that makes it more polar can lower it here, and yet raise it at room temperature, by bringing the Curie point nearer. No such permittivity has a check against measurements. Of the checks against measurements that bear on such cells, r²SCAN+rVV10 passed 1 and missed 2, as the members' records say. None was of a superlattice. Undoped rutile TiO₂ is much too soft here. Its permittivity in r²SCAN+rVV10 is about 270 along a and 440 along c, against a measured 90 and 167 at room temperature, and 115 and 251 at 4 K (Samara and Peercy). So it probably turns polar too readily with strain or dopants. In PBEsol even the stress-free crystal distorts, by its vibration at (½, ½, ¼), which the real one doesn't."], "members": [{"member": "(001)", "r²SCAN+rVV10": 12.7, "PBEsol": 11.0, "LDA": 15.1}, {"member": "(100)", "note": "By formal charges, its ions' shifts give a polarisation in µC/cm² of 13.6 in r²SCAN+rVV10, 14.1 in PBEsol and 13.1 in the LDA. Its own record lists a doubt.", "r²SCAN+rVV10": 27.3, "PBEsol": 25.3, "LDA": 27.7}, {"member": "(101)", "note": "By formal charges, its ions' shifts give a polarisation in µC/cm² of 8.6 in r²SCAN+rVV10, 9 in PBEsol and 7.6 in the LDA. Its own record lists a doubt.", "r²SCAN+rVV10": 23.4, "PBEsol": 21.9, "LDA": 24.2}, {"member": "(110)", "note": "By formal charges, its ions' shifts give a polarisation in µC/cm² of 8.5 in r²SCAN+rVV10, 8.9 in PBEsol and 9 in the LDA. Its own record lists a doubt.", "r²SCAN+rVV10": 25.4, "PBEsol": 23.1, "LDA": 25.2}], "agreement": {"margin": 0.4, "all methods": {"on_each_member's_sign": {"agree": 4, "disagree": 0}, "on_each_pair's_order": {"agree": 6, "disagree": 0}}, "PBEsol against r²SCAN+rVV10": {"on_each_member's_sign": {"agree": 4, "disagree": 0}, "on_each_pair's_order": {"agree": 6, "disagree": 0}, "mean_difference": -1.87, "mean_absolute_difference_as_percent_of_the_mean_size": 8.4, "mean_absolute_difference_in_changes_between_members_as_percent_of_their_mean_size": 5.9}, "LDA against r²SCAN+rVV10": {"on_each_member's_sign": {"agree": 4, "disagree": 0}, "on_each_pair's_order": {"agree": 6, "disagree": 0}, "mean_difference": 0.85, "mean_absolute_difference_as_percent_of_the_mean_size": 4.3, "mean_absolute_difference_in_changes_between_members_as_percent_of_their_mean_size": 17.9}}}, {"quantity": "1000 over the mean static permittivity", "methods_and_checks": ["DFT in VASP at 0 K, in small ordered cells, from structures that the learned potential PET-MAD proposed. Each functional has its own relaxations. A ferroelectric cell's permittivity is that of one frozen domain. So a dopant or strain that makes it more polar can lower it here, and yet raise it at room temperature, by bringing the Curie point nearer. No such permittivity has a check against measurements. Of the checks against measurements that bear on such cells, r²SCAN+rVV10 passed 1 and missed 2, as the members' records say. None was of a superlattice. Undoped rutile TiO₂ is much too soft here. Its permittivity in r²SCAN+rVV10 is about 270 along a and 440 along c, against a measured 90 and 167 at room temperature, and 115 and 251 at 4 K (Samara and Peercy). So it probably turns polar too readily with strain or dopants. In PBEsol even the stress-free crystal distorts, by its vibration at (½, ½, ¼), which the real one doesn't."], "members": [{"member": "(001)", "r²SCAN+rVV10": 14.9, "PBEsol": 12.9, "LDA": 16.8}, {"member": "(100)", "note": "By formal charges, its ions' shifts give a polarisation in µC/cm² of 13.6 in r²SCAN+rVV10, 14.1 in PBEsol and 13.1 in the LDA. Its own record lists a doubt.", "r²SCAN+rVV10": 28.6, "PBEsol": 26.7, "LDA": 29.0}, {"member": "(101)", "note": "By formal charges, its ions' shifts give a polarisation in µC/cm² of 8.6 in r²SCAN+rVV10, 9 in PBEsol and 7.6 in the LDA. Its own record lists a doubt.", "r²SCAN+rVV10": 25.3, "PBEsol": 24.5, "LDA": 24.4}, {"member": "(110)", "note": "By formal charges, its ions' shifts give a polarisation in µC/cm² of 8.5 in r²SCAN+rVV10, 8.9 in PBEsol and 9 in the LDA. Its own record lists a doubt.", "r²SCAN+rVV10": 28.1, "PBEsol": 26.4, "LDA": 27.3}], "agreement": {"margin": 0.4, "all methods": {"on_each_member's_sign": {"agree": 4, "disagree": 0}, "on_each_pair's_order": {"agree": 5, "disagree": 0, "too_close_to_tell": 1}}, "PBEsol against r²SCAN+rVV10": {"on_each_member's_sign": {"agree": 4, "disagree": 0}, "on_each_pair's_order": {"agree": 5, "disagree": 0, "too_close_to_tell": 1}, "mean_difference": -1.6, "mean_absolute_difference_as_percent_of_the_mean_size": 6.6, "mean_absolute_difference_in_changes_between_members_as_percent_of_their_mean_size": 8.7}, "LDA against r²SCAN+rVV10": {"on_each_member's_sign": {"agree": 4, "disagree": 0}, "on_each_pair's_order": {"agree": 6, "disagree": 0}, "mean_difference": 0.15, "mean_absolute_difference_as_percent_of_the_mean_size": 4.1, "mean_absolute_difference_in_changes_between_members_as_percent_of_their_mean_size": 21.9}}}, {"quantity": "the permittivity between fields of ±1 MV/cm normal to the layers", "methods_and_checks": ["DFT in VASP at 0 K, in small ordered cells, from structures that the learned potential PET-MAD proposed. Each functional has its own relaxations. Of the checks against measurements that bear on such cells, r²SCAN+rVV10 passed none and missed 1, as the members' records say. None was of a superlattice."], "members": [{"member": "(001)", "r²SCAN+rVV10": 76.3, "PBEsol": 87.3, "LDA": 64.8}, {"member": "(100)", "note": "Its own record lists a doubt.", "r²SCAN+rVV10": 36.4, "PBEsol": 39.2, "LDA": 36.0}, {"member": "(101)", "note": "Its own record lists a doubt.", "r²SCAN+rVV10": 42.7, "PBEsol": 45.6, "LDA": 41.3}, {"member": "(110)", "note": "Its own record lists a doubt.", "r²SCAN+rVV10": 39.0, "PBEsol": 42.9, "LDA": 39.6}], "agreement": {"margin": 1.9, "all methods": {"on_each_member's_sign": {"agree": 4, "disagree": 0}, "on_each_pair's_order": {"agree": 5, "disagree": 0, "too_close_to_tell": 1}}, "PBEsol against r²SCAN+rVV10": {"on_each_member's_sign": {"agree": 4, "disagree": 0}, "on_each_pair's_order": {"agree": 6, "disagree": 0}, "mean_difference": 5.15, "mean_absolute_difference_as_percent_of_the_mean_size": 10.6, "mean_absolute_difference_in_changes_between_members_as_percent_of_their_mean_size": 20.7}, "LDA against r²SCAN+rVV10": {"on_each_member's_sign": {"agree": 4, "disagree": 0}, "on_each_pair's_order": {"agree": 5, "disagree": 0, "too_close_to_tell": 1}, "mean_difference": -3.18, "mean_absolute_difference_as_percent_of_the_mean_size": 7.2, "mean_absolute_difference_in_changes_between_members_as_percent_of_their_mean_size": 30.2}}}, {"quantity": "the gap, in eV", "methods_and_checks": ["DFT in VASP at 0 K, in small ordered cells, from structures that the learned potential PET-MAD proposed. Each functional has its own relaxations, but for the hybrids and any G₀W₀, which are on the r²SCAN+rVV10 structures. Of the checks against measurements that bear on such cells, HSE06 passed 1 and missed none, as the members' records say. None was of a superlattice."], "members": [{"member": "(001)", "r²SCAN+rVV10": 3.02, "PBEsol": 2.61, "LDA": 2.62, "HSE06": 4.28, "dielectric-dependent hybrid": 4.28}, {"member": "(100)", "note": "Its own record lists a doubt.", "r²SCAN+rVV10": 3.35, "PBEsol": 2.94, "LDA": 2.91, "HSE06": 4.56, "dielectric-dependent hybrid": 4.67}, {"member": "(101)", "note": "Its own record lists a doubt.", "r²SCAN+rVV10": 3.06, "PBEsol": 2.71, "LDA": 2.58, "HSE06": 4.27, "dielectric-dependent hybrid": 4.35}, {"member": "(110)", "note": "Its own record lists a doubt.", "r²SCAN+rVV10": 3.02, "PBEsol": 2.65, "LDA": 2.6, "HSE06": 4.23, "dielectric-dependent hybrid": 4.36}], "agreement": {"margin": 0.02, "all methods": {"on_each_member's_sign": {"agree": 4, "disagree": 0}, "on_each_pair's_order": {"agree": 3, "disagree": 2, "too_close_to_tell": 1}}, "PBEsol against r²SCAN+rVV10": {"on_each_member's_sign": {"agree": 4, "disagree": 0}, "on_each_pair's_order": {"agree": 5, "disagree": 0, "too_close_to_tell": 1}, "mean_difference": -0.385, "mean_absolute_difference_as_percent_of_the_mean_size": 12.4, "mean_absolute_difference_in_changes_between_members_as_percent_of_their_mean_size": 21.4}, "LDA against r²SCAN+rVV10": {"on_each_member's_sign": {"agree": 4, "disagree": 0}, "on_each_pair's_order": {"agree": 3, "disagree": 1, "too_close_to_tell": 2}, "mean_difference": -0.435, "mean_absolute_difference_as_percent_of_the_mean_size": 14.0, "mean_absolute_difference_in_changes_between_members_as_percent_of_their_mean_size": 25.2}, "HSE06 against r²SCAN+rVV10": {"on_each_member's_sign": {"agree": 4, "disagree": 0}, "on_each_pair's_order": {"agree": 4, "disagree": 0, "too_close_to_tell": 2}, "mean_difference": 1.22, "mean_absolute_difference_as_percent_of_the_mean_size": 39.3, "mean_absolute_difference_in_changes_between_members_as_percent_of_their_mean_size": 14.6}, "dielectric-dependent hybrid against r²SCAN+rVV10": {"on_each_member's_sign": {"agree": 4, "disagree": 0}, "on_each_pair's_order": {"agree": 4, "disagree": 0, "too_close_to_tell": 2}, "mean_difference": 1.3, "mean_absolute_difference_as_percent_of_the_mean_size": 41.8, "mean_absolute_difference_in_changes_between_members_as_percent_of_their_mean_size": 26.2}}}]}